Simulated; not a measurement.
{"formula": "ErRhIn", "space_group": "P-62m", "property": "plasma frequency and Fermi velocity", "method": {"name": "r²SCAN", "program": "Our DFT code and BoltzTraP2 26.3.1", "known_error": "In our tests on 28 metals, its plasma frequencies missed the measured ones by 13% in the median and were mostly too high, most of all in the magnets Fe and FeSn, at 1.7 and 2.6 times the measured."}, "notes": ["BoltzTraP2 interpolated the bands from 1536 irreducible k-points. The sums over the Fermi surface are at 300 K, without spin–orbit coupling. The plasma frequency is Drude's, unscreened. All electrons are taken to have one mean free path λ, which isn't calculated. Correlations that make electrons heavier are left out.", "The remaining notes are on the crystal's structure and ground state.", "A real form can lie above another if it is made at high pressure or temperature. DFT can also misrank two forms, as r²SCAN puts rutile above anatase, and hcp Co above bcc.", "Er is calculated as trivalent, with its 4f electrons held in the core, so their moment and levels are left out. Its PAW file is pslibrary's, regenerated with an added f projector that was set by agreement with VASP."], "caution": "The crystal's structure or ground state is in some doubt; see the notes after the results.", "values": {"plasma_frequency_eV": 3.38, "rms_fermi_velocity_1e5_m_per_s": 4.01, "resistivity_times_mean_free_path_1e-16_ohm_m2": 18.7, "lowest_plasma_frequency_eV": 2.89, "highest_plasma_frequency_eV": 4.19, "resistivity_times_mean_free_path_along_best_axis_1e-16_ohm_m2": 12.3, "resistivity_times_mean_free_path_along_worst_axis_1e-16_ohm_m2": 25.3}, "structure": {"cell": {"a": 7.447, "c": 3.858}, "sites": [["Er", "3f", 0.4056, 0, 0], ["Rh", "1a", 0, 0, 0], ["Rh", "2d", "1/3", "2/3", 0.5], ["In", "3g", 0.7419, 0, 0.5]], "relaxed_in": "r²SCAN", "starting_structure": "a measured one from the Crystallography Open Database"}, "ground_state": {"method": "r²SCAN", "program": "our DFT code", "energy_above_hull_meV_per_atom": 7, "magnetic_order_without_4f_moments": "none"}, "notes_on_the_results": {"notes": ["The plasma frequency is 2.89 eV in the ab plane and 4.19 along c, with a root mean square of 3.38. On their own k-mesh, these sums have 0.56 states per eV and atom at the Fermi level.", "The resistivity times λ is 25.3 × 10⁻¹⁶ Ω m² in the ab plane and 12.3 along c, with a harmonic mean of 18.7.", "The remaining notes are on the crystal's structure and ground state.", "The crystal lies 7 meV per atom above another structure of this formula, one built by analogy with a form of LuRhIn, in space group Pnma."]}, "run_times": {"this_property": ["Our DFT code, r²SCAN single point with band energies, 2 runs (9 atoms, 270 k-points): 27 s (bands at 56 k-points) and 32 s (bands at 108 k-points) on 4 vCPUs (AMD EPYC).", "Our DFT code, r²SCAN single point with band energies, 7 runs (9 atoms, 270 k-points): from 17 s (bands at 260 k-points) to 73 s (bands at 1,536 k-points) on 16 vCPUs (AMD EPYC), summing to 3.5 min.", "BoltzTraP2, band interpolation and Boltzmann transport, 5 runs (9 atoms, 6 bands): from 4 s (56 irreducible k-points) to 25 s (1,536 irreducible k-points) on 4 vCPUs (AMD EPYC), summing to 46 s.", "Together these used 63 vCPU-minutes."]}}